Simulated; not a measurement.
{"formula": "CdTcF6", "space_group": "R-3", "property": "relaxed structure and formation energy", "method": {"name": "r²SCAN", "program": "dft", "known_error": "On oxides and halides in our tests, it missed measured formation enthalpies by 0.07 eV per atom and volumes by 1% on average. Its competing phases and elements may have used any of our builds. Put on one zero, their energies agreed within 0.13 meV per atom in nine of ten, but about one magnetic run in fifty ended in another state."}, "notes": ["A learned potential took the relaxation's first steps, and DFT finished it. No distortion of lower symmetry was looked for, except any that an order of spins or orbitals brings, so the crystal may be unstable against one.", "The hull is built from a list of measured and predicted phases of these elements, in the same method. Most of those were relaxed by a learned potential and then loosely by DFT, which in a few left the potential's cell as it was.", "In our tests the cohesive energies of 22 transition metals missed by 0.4 eV per atom on average, and a compound carries its elements' errors in proportion.", "The density takes Tc's mass number as 98.", "The formation energy is relative to hcp Cd, hcp Tc and F₂ molecules.", "Our list of phases has no other structure of this formula, so none was compared.", "Technetium has no stable isotope, so this crystal is radioactive.", "r²SCAN can choose the wrong magnetic order, or give one to a crystal that really has none."], "caution": "Some of these results are doubtful; see the notes after them.", "structure": {"cell": {"a": 5.211, "c": 14.716}, "sites": [["Cd", "3a", 0, 0, 0], ["Tc", "3b", 0, 0, 0.5], ["F", "18f", 0.0077, 0.306, 0.5772]], "relaxed_in": "r²SCAN", "before_relaxation": {"source": "a calculated one from the Alexandria database", "space_group": "R-3", "cell": {"a": 5.373, "c": 14.863}, "sites": [["Cd", "3a", 0, 0, 0], ["Tc", "3b", 0, 0, 0.5], ["F", "18f", 0.017, 0.3054, 0.5773]]}}, "values": {"formation_energy_eV_per_atom": -2.485, "energy_above_hull_meV_per_atom": 0, "cohesive_energy_eV_per_atom": 4.06, "band_gap_eV": 2.58, "gap_is_direct": false, "least_direct_gap_eV": 3.41, "density_g_per_cm3": 4.67, "volume_Å3_per_atom": 14.42, "magnetic_order": "ferromagnetic", "kind_of_order_is_decided_in_this_method": false, "net_moment_μB_per_formula_unit": 3.0, "dimensions_of_bonding": 3, "is_polar": false, "nearest_neighbours_Å": {"Tc–F": 1.94, "Cd–F": 2.23}, "neighbours": {"Cd": "6 F at 2.23 Å [CdF₆ octahedron]", "Tc": "6 F at 1.94 Å [TcF₆ octahedron]", "F": "1 Tc at 1.94 Å and 1 Cd at 2.23 Å (Tc–F–Cd 137°)"}, "shortest_distances_of_other_pairs_Å": {"Cd–Tc": 3.88}, "lowest_mixture_of_other_formulas": [{"formula": "TcF4", "space_group": "Fdd2", "share_of_atoms": 0.625, "formation_energy_eV_per_atom": -2.376, "structure_is_from": "our own calculations"}, {"formula": "CdF2", "space_group": "Fm-3m", "share_of_atoms": 0.375, "formation_energy_eV_per_atom": -2.495, "structure_is_from": "the Materials Project"}], "energy_above_that_mixture_meV_per_atom": -64}, "notes_on_the_results": {"notes": ["Another state ties with parallel spins, which are shown by convention.", "The lowest orders that were compared lie within 1 meV per magnetic atom of each other, so in this method the crystal would order only below about 10 K, if at all, unless other pairs of spins couple more strongly.", "Through its 6 F, Cd shares corners with 6 Tc. Through its 6 F, Tc shares corners with 6 Cd.", "The relaxed crystal is itself among the listed phases, one from Alexandria.", "The magnetic order is undecided, since the lowest states are too close to rank with confidence.", "The gap depends on the order: in r²SCAN and on the same k-points, another state, with opposed spins and no net moment, has a gap that is 0.12 eV wider.", "The band gap runs from the top of the valence bands at the zone-boundary point k = (0, 0.5, 1) in the majority spin to the bottom of the conduction bands at the zone-boundary point k = (0, 0.5, 1) in the other. The least direct gap within one spin lies at the zone-boundary point k = (0, 0.5, 1). Here k is in the reciprocal axes of the conventional cell.", "Without a U, the gap in r²SCAN of a compound with moments on an open d shell can be several times too narrow."]}, "run_times": {"relaxation_and_ground_state": ["The learned potential PET-MAD, first guess at the structure, which DFT may not use (8 atoms): 11 s on 4 vCPUs (AMD EPYC).", "r²SCAN single point, 7 runs: from 4 s (16 atoms, 32 k-points, spin-polarised, light settings) to 16 s (8 atoms, 7×7×7 k-mesh, spin-polarised) on 4 vCPUs (AMD EPYC), summing to 59 s.", "r²SCAN single point, 2 runs (spin-polarised): 7 s (8 atoms, 8×8×8 k-mesh) and 23 s (16 atoms, 256 k-points) on 16 vCPUs (AMD EPYC).", "r²SCAN relaxation (8 atoms, 98 k-points, spin-polarised, 7 steps): 19 s on 4 vCPUs (AMD EPYC).", "r²SCAN single point with band energies, 2 runs (8 atoms, 8×8×8 k-mesh, spin-polarised): 9 s (bands at 90 k-points) and 9 s (bands at 7 k-points) on 16 vCPUs (AMD EPYC).", "Together these used 19 vCPU-minutes."]}}